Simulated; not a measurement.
{"formula": "K2PdBi2", "space_group": "Cmcm", "property": "band gap", "method": {"name": "HSE06, without phonons or spin–orbit coupling, but for the values that name the coupling", "program": "dft", "known_error": "In our tests on nine compounds of Pd, Pt or Ir without moments, none an oxide, fluoride or chloride, HSE06 missed the measured gap by 0.3 eV on average, either way."}, "notes": ["HSE06's band edges were sought on its k-mesh, at points where the ground state's bands lie at or near their edges, and where its own levels pointed to a narrower gap. So a place that symmetry doesn't fix is usually taken from those bands, and is only rough.", "The change that spin–orbit coupling makes to the gap is from HSE06 made self-consistent with it.", "Coordinates of k are in the reciprocal axes of the conventional cell."], "values": {"band_gap_eV": 0.68, "gap_type": "indirect", "valence_top_at": "zone-boundary point k = (0, 1, 0.5)", "conduction_bottom_at": "near k = (0.48, 0, 0)", "least_direct_gap_eV": 0.85, "least_direct_gap_at": "near k = (0.48, 0, 0)", "band_gap_with_spin_orbit_eV": 0.49, "least_direct_gap_with_spin_orbit_eV": 1.01}, "structure": {"cell": {"a": 7.07, "b": 14.648, "c": 6.439}, "sites": [["K", "4c", 0, 0.19, 0.25], ["K", "4c", 0, 0.5989, 0.25], ["Pd", "4a", 0, 0, 0], ["Bi", "8g", 0.2113, 0.8877, 0.25]], "relaxed_in": "r²SCAN+rVV10", "starting_structure": "a calculated one, made by putting other elements into a structure from the Materials Project or the Crystallography Open Database and relaxing it with the learned potential PET-OMat"}, "ground_state": {"method": "r²SCAN+rVV10", "program": "dft", "energy_above_hull_meV_per_atom": 0, "band_gap_eV": 0.47, "band_gap_with_spin_orbit_eV": 0.4, "magnetic_order": "none"}, "notes_on_the_results": {"notes": ["The coupling changes the ground state's gap by at most a third, and on average narrows its direct gaps by under a third of the least one, so the bands are taken not to be inverted by it."]}, "run_times": {"this_property": ["HSE06 single point with band energies, 2 runs (10 atoms): 17 s (3×3×3 k-mesh, bands at 7 k-points) and 39 s (48 k-points, bands at 5 k-points) on 16 vCPUs (AMD EPYC).", "HSE06+SOC single point with band energies (10 atoms, 3×3×3 k-mesh, bands at 3 k-points): 1.7 min on 32 vCPUs (Intel Xeon).", "Together these used 69 vCPU-minutes."]}}